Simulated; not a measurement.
{"formula": "GdBiCr2O8", "space_group": "Imm2", "property": "magnetic ground state among collinear orders", "method": {"name": "r²SCAN+U (U = 1 eV on Cr)", "program": "dft", "known_error": "On oxides and halides with a U in our tests, it told rightly whether a magnet has a net moment or is an antiferromagnet in 158 of 184, missed measured ordered moments by 0.3 μB on average, and gave an order to 10 of 11 that really have none. Its competing phases and elements may have used any of our builds. Put on one zero, their energies agreed within 0.13 meV per atom in nine of ten, but about one magnetic run in fifty ended in another state."}, "notes": ["The moments are spins alone, and a site's is that within a sphere whose radius is about 0.4 of its atom's shortest bond.", "A label such as Cr1 counts that element's sites, in the structure's order.", "The values with spin–orbit coupling rest on a further run, with no atom moved and the spins started along c. All the others leave it out.", "In our tests on oxides, the gap in r²SCAN with a U missed measured ones by 0.5 eV on average, and was about as often too wide as too narrow.", "With a U, an order of the d orbitals can distort a crystal far more than it really does."], "caution": "Some of these results are doubtful; see the notes after them.", "values": {"magnetic_order": "ferrimagnetic", "kind_of_order_is_decided_in_this_method": true, "net_moment_μB_per_formula_unit": 5.0, "magnetisation_T": 0.35, "site_moments_μB": {"Gd": 6.87, "Cr1": -0.77, "Cr2": -0.81, "O4": 0.04}, "with_spin_orbit": {"sizes_of_spin_moments_μB": {"Gd": 6.85, "Cr": 0.79}, "net_spin_moment_μB_per_formula_unit": 4.99}, "without_it_on_the_same_k_points": {"sizes_of_spin_moments_μB": {"Gd": 6.87, "Cr": 0.79}, "net_spin_moment_μB_per_formula_unit": 5.0}, "list_of_orders": [{"order": "the ground state's order (spins opposed in none of the Cr–Cr pairs at 3.95 Å, none at 6.02 Å and all of the Cr–Gd pairs at 3.18 Å)", "energy_meV_per_magnetic_atom": -1.9}, {"order": "parallel spins", "energy_meV_per_magnetic_atom": 0}, {"order": "spins opposed in half of the Cr–Cr pairs at 3.95 Å, all at 6.02 Å and all of the Cr–Gd pairs at 3.18 Å", "energy_meV_per_magnetic_atom": 8.1}, {"order": "spins opposed in all of the Cr–Cr pairs at 3.95 Å, none at 6.02 Å and all of the Cr–Gd pairs at 3.18 Å", "energy_meV_per_magnetic_atom": 17.4}]}, "structure": {"cell": {"a": 7.204, "b": 7.267, "c": 6.393}, "sites": [["Gd", "2a", 0, 0, 0], ["Bi", "2b", 0, 0.5, 0.2733], ["Cr", "2a", 0, 0, 0.5002], ["Cr", "2b", 0, 0.5, 0.7585], ["O", "4c", 0.1776, 0, 0.6732], ["O", "4c", 0.3221, 0, 0.0738], ["O", "4d", 0, 0.1775, 0.3252], ["O", "4d", 0, 0.3131, 0.9075]], "relaxed_in": "r²SCAN+U (U = 1 eV on Cr)", "starting_structure": "a calculated one, made by putting other elements into a structure from the Materials Project or the Crystallography Open Database and relaxing it with the learned potential PET-OMat"}, "ground_state": {"method": "r²SCAN+U", "program": "dft", "energy_above_hull_meV_per_atom": 44}, "notes_on_the_results": {"notes": ["By their coarse meshes of k-points, the list's energies can be several meV off.", "The crystal's relaxation began in space group I-4m2 with 12 atoms in the primitive cell, and didn't keep that symmetry.", "Spins are opposed in all of the Cr1–Gd pairs at 3.20 Å and in none of the Cr1–Cr2 pairs at 3.92 Å.", "This is the lowest state found from 17 collinear starts. The list's distances and energies, per Gd or Cr atom, are from rougher runs with fewer k-points, on the structure to which parallel spins first relaxed. With the two compared states relaxed and with the full k-points, this state lies 2.0 meV per Gd or Cr atom below parallel spins. The list leaves out further states, from +8.2 up.", "Parallel spins gain 10.5 meV per Gd or Cr atom by a distortion that changes the crystal's symmetry, to which an opposed order led, and the comparison allows for that.", "The electrons with a U may settle in several states, and this is the lowest that a search found in this cell. The orbitals with a U have less symmetry than the starting structure, and the atoms were free to follow."]}}